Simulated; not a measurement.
{"material": "Hf0.5Zr0.5O2 with Ca on 3.12% of the cation sites, compensating vacancies on 1.56% of the O sites and uncompensated vacancies on 1.56% of the O sites, stress-free", "series": ["Hf0.5Zr0.5O2 with 1 Ca on cation sites, 1 anion vacancy and n uncompensated anion vacancies, in a cell of 32 formula units, stress-free: the number n changes", "Hf0.5Zr0.5O2 with 1 X on cation sites, 1 anion vacancy and 1 uncompensated anion vacancy, in a cell of 32 formula units, stress-free: the element X changes", "Fluorite oxides with 1 Ca on cation sites, 1 anion vacancy and 1 uncompensated anion vacancy, in a cell of 32 formula units, stress-free: the host changes"], "method": "Plane-wave PAW DFT in our DFT code, with static nuclei, in a neutral periodic cell of 32 formula units, Zr16Hf15CaO62. Structures were searched with the learned potential PET-MAD, which also proposed the steps, and relaxed on r²SCAN+rVV10's forces at the k-point (¼, ¼, ¼). Values in r²SCAN, PBEsol and LDA are each relaxed again in that functional, on its own lattice, and HSE06's are single points on the r²SCAN+rVV10 structures. Energies, gaps and charges are taken on four k-points that include Γ, after a search for lower electronic states, which also tries spin in the main method, and in the others if the gap is narrow. A gap is between the last filled and the first empty level there, a defect's included. The smooth cutoff is centred at 570 eV, or 510 eV in HSE06. The cell's edges are free and its angles held, but for the monoclinic phase's own. The polar phase's long axis is a, its polar and spacer layers alternate along b, and its polar axis is c. Space groups are those of the pure oxides. Each phase was tested for a plateau by relaxing its atoms further, towards 0.001 eV/Å, and then its cell if they moved, and any fall of over 0.5 meV per formula unit was kept. The cations are in one fixed quasi-random arrangement. Coordinations are Hoppe's effective ones, with their weighted bond lengths. PET-MAD tried each compensating vacancy or guest anion on each site in turn, separately in each stress-free phase. Uncompensated vacancies were put in one at a time, and r²SCAN+rVV10 tried each on every distinct site of each stress-free phase. The search for the tetragonal phase leans against forms in which Hf and Zr lose their eighth bond, and of two searches for a sevenfold phase, one that keeps it whole is preferred to one that half collapses. Two cells' levels are lined up by the mean electrostatic potential at their O atoms. There is no vibrational, surface or interface energy.", "known_errors": ["The checks against measurements give mean differences, for r²SCAN+rVV10 unless another method is named. Our marks were set beforehand. A value's is in brackets, and changes between compositions or stresses have to be within 50% of their size, with 80% going the right way.", "The polar phase's lattice constants, against measured ones of HfO2 with Ce, Y or Zr and of ZrO2: 0.6% off on 16 values (mark 1%). This met our marks.", "The HSE06 gap, against a film of Hf0.5Zr0.5O2: 6% too high on 1 value (mark 10%). This met our marks.", "The tetragonal phase's energy over the monoclinic's at 0 K, against the heats of that change in hot HfO2 and ZrO2: 28% too high on 2 values (mark 30%); the change is 98% off. This missed our marks.", "Whether the dopants with which one lab found a high remanent polarisation (Y, La, Sr, Ba, Nd, Sm and Er) favour polar over monoclinic HfO2, at 6.25%, more than those with a low one (Al, Ga, In, Mg, Co and Ni): 42 of 42 pairs go the right way. This met our marks. The order within either group wasn't tested.", "Which way HfO2's phases move with more Y, Sr, Ba, Mg or Ce, against experiment: 5 of 6 go the right way. This met our marks. The wrong one is Mg's.", "Other dopants weren't checked, nor the effects of vacancies or strain.", "VASP's r²SCAN+rVV10 differs by 6% on 23 energies (of 36 meV per formula unit on average).", "In undoped crystals, on 33 energies (of 47 meV per formula unit on average), the differences from the RPA are 6% for r²SCAN+rVV10, 33% for r²SCAN, 13% for PBEsol, 35% for LDA and 50% for HSE06.", "A doped cell's stress-free phases are searched twice, the second time harder. So a lower form may remain.", "Another quasi-random arrangement of the dopants changed 84 energies between phases by 24% on average, and 28 meV per formula unit at most."], "energy_over_the_polar_phase_meV_per_formula_unit": {"monoclinic (P2₁/c)": {"r²SCAN+rVV10": -24.0, "r²SCAN": -40.6, "PBEsol": -41.8, "LDA": -28.8, "HSE06": -51.7, "methods_agree_on_the_sign": "yes"}, "antipolar orthorhombic (Pbca)": {"r²SCAN+rVV10": -13.0, "r²SCAN": -11.2, "PBEsol": -11.3, "LDA": -10.0, "HSE06": -9.8, "methods_agree_on_the_sign": "yes"}, "tetragonal (P4₂/nmc)": {"r²SCAN+rVV10": 30.6, "r²SCAN": 33.9, "PBEsol": 29.1, "LDA": 17.1, "HSE06": 32.3, "methods_agree_on_the_sign": "yes"}}, "lowest_of_these": {"r²SCAN+rVV10": "monoclinic", "r²SCAN": "monoclinic", "PBEsol": "monoclinic", "LDA": "monoclinic", "HSE06": "monoclinic"}, "changes": {"from": "Hf0.5Zr0.5O2 with Ca on 3.12% of the cation sites and compensating vacancies on 1.56% of the O sites, stress-free", "the monoclinic (P2₁/c) phase's energy over the polar phase's, in meV per formula unit": {"r²SCAN+rVV10": 8.0, "r²SCAN": 7.9, "PBEsol": 7.3, "LDA": 7.9, "HSE06": 8.0, "methods_agree_on_the_sign": "yes"}, "the antipolar orthorhombic (Pbca) phase's energy over the polar phase's, in meV per formula unit": {"r²SCAN+rVV10": 1.7, "r²SCAN": 0.4, "PBEsol": 0.6, "LDA": 3.4, "HSE06": -0.7, "methods_agree_on_the_sign": "too close to tell"}, "the tetragonal (P4₂/nmc) phase's energy over the polar phase's, in meV per formula unit": {"r²SCAN+rVV10": -4.7, "r²SCAN": -5.2, "PBEsol": -4.4, "LDA": -2.9, "HSE06": -5.1, "methods_agree_on_the_sign": "yes"}, "the polar phase's gap, in eV": {"r²SCAN+rVV10": -2.32, "r²SCAN": -2.37, "PBEsol": -2.22, "LDA": -2.27, "HSE06": -2.79, "methods_agree_on_the_sign": "yes"}, "the polar phase's last filled and first empty levels, in eV": {"HSE06": [3.07, 0.28]}}, "phases": {"polar orthorhombic (Pca2₁)": {"search": "The last vacancy had 63 distinct sites, and r²SCAN+rVV10 refined 6.", "r²SCAN+rVV10": {"a_b_c_A": [5.235, 5.049, 5.082], "volume_per_cation_site_A3": 33.58, "by_element": {"Ca": {"coordination": 6.1, "bond_A": 2.305, "bader_charge_e": 1.58}, "Hf": {"coordination": 6.7, "bond_A": 2.127, "bader_charge_e": 2.73}, "Zr": {"coordination": 6.4, "bond_A": 2.143, "bader_charge_e": 2.61}, "O": {"coordination": 3.4, "bond_A": 2.137, "bader_charge_e": -1.36}}, "mean_anion_shifts_from_fluorite_A": {"tetragonal_along_a": 0.333, "polar_along_c": 0.268, "antipolar_along_c": 0.257}, "rms_shift_from_the_pure_phase_A": 0.12}, "r²SCAN": {"a_b_c_A": [5.25, 5.06, 5.096]}, "PBEsol": {"a_b_c_A": [5.225, 5.043, 5.075]}, "LDA": {"a_b_c_A": [5.179, 5.005, 5.033]}, "gap_eV": {"r²SCAN+rVV10": 1.64, "r²SCAN": 1.67, "PBEsol": 1.34, "LDA": 1.26, "HSE06": 2.32}, "lowest_sites_found": [{"what": "anion vacancy", "bonded_sites": ["Zr", "Zr", "Zr", "Zr"], "nearest_dopant_A": 4.0, "nearest_vacancy_A": 2.8}, {"what": "anion vacancy", "bonded_sites": ["Ca", "Hf", "Zr"], "nearest_dopant_A": 2.0, "nearest_vacancy_A": 2.8}]}, "monoclinic (P2₁/c)": {"search": "The last vacancy had 63 distinct sites, and r²SCAN+rVV10 refined 6.", "r²SCAN+rVV10": {"a_b_c_A": [5.286, 5.119, 5.207], "angles_deg": [90.0, 90.0, 99.1], "volume_per_cation_site_A3": 34.78, "by_element": {"Ca": {"coordination": 5.9, "bond_A": 2.272, "bader_charge_e": 1.57}, "Hf": {"coordination": 6.5, "bond_A": 2.121, "bader_charge_e": 2.7}, "Zr": {"coordination": 6.5, "bond_A": 2.138, "bader_charge_e": 2.62}, "O": {"coordination": 3.4, "bond_A": 2.133, "bader_charge_e": -1.35}}}, "r²SCAN": {"a_b_c_A": [5.32, 5.143, 5.203], "angles_deg": [90.0, 90.0, 99.3]}, "PBEsol": {"a_b_c_A": [5.291, 5.121, 5.194], "angles_deg": [90.0, 90.0, 99.5]}, "LDA": {"a_b_c_A": [5.236, 5.075, 5.161], "angles_deg": [90.0, 90.0, 99.4]}, "gap_eV": {"r²SCAN+rVV10": 1.86, "r²SCAN": 1.9, "PBEsol": 1.59, "LDA": 1.53, "HSE06": 2.43}, "last_filled_and_first_empty_levels'_shifts_from_the_polar_phase_eV": {"HSE06": [-0.51, -0.39]}, "lowest_sites_found": [{"what": "anion vacancy", "bonded_sites": ["Hf", "Hf", "Zr", "Zr"], "nearest_dopant_A": 6.0, "nearest_vacancy_A": 4.3}, {"what": "anion vacancy", "bonded_sites": ["Ca", "Hf", "Zr"], "nearest_dopant_A": 2.1, "nearest_vacancy_A": 4.3}]}, "antipolar orthorhombic (Pbca)": {"search": "The last vacancy had 63 distinct sites, and r²SCAN+rVV10 refined 6.", "r²SCAN+rVV10": {"a_b_c_A": [5.244, 5.019, 5.088], "volume_per_cation_site_A3": 33.48, "by_element": {"Ca": {"coordination": 6.0, "bond_A": 2.316, "bader_charge_e": 1.59}, "Hf": {"coordination": 6.6, "bond_A": 2.125, "bader_charge_e": 2.72}, "Zr": {"coordination": 6.5, "bond_A": 2.144, "bader_charge_e": 2.62}, "O": {"coordination": 3.4, "bond_A": 2.136, "bader_charge_e": -1.36}}}, "r²SCAN": {"a_b_c_A": [5.254, 5.033, 5.103]}, "PBEsol": {"a_b_c_A": [5.236, 5.013, 5.081]}, "LDA": {"a_b_c_A": [5.194, 4.975, 5.038]}, "gap_eV": {"r²SCAN+rVV10": 1.64, "r²SCAN": 1.62, "PBEsol": 1.28, "LDA": 1.23, "HSE06": 2.29}, "last_filled_and_first_empty_levels'_shifts_from_the_polar_phase_eV": {"HSE06": [0.1, 0.07]}, "lowest_sites_found": [{"what": "anion vacancy", "bonded_sites": ["Hf", "Zr", "Zr", "Zr"], "nearest_dopant_A": 4.0, "nearest_vacancy_A": 2.9}, {"what": "anion vacancy", "bonded_sites": ["Ca", "Hf", "Hf"], "nearest_dopant_A": 2.0, "nearest_vacancy_A": 2.9}]}, "tetragonal (P4₂/nmc)": {"search": "The last vacancy had 63 distinct sites, and r²SCAN+rVV10 refined 6.", "r²SCAN+rVV10": {"a_b_c_A": [5.172, 5.072, 5.076], "volume_per_cation_site_A3": 33.28, "by_element": {"Ca": {"coordination": 6.7, "bond_A": 2.324, "bader_charge_e": 1.58}, "Hf": {"coordination": 6.5, "bond_A": 2.13, "bader_charge_e": 2.73}, "Zr": {"coordination": 6.6, "bond_A": 2.157, "bader_charge_e": 2.62}, "O": {"coordination": 3.4, "bond_A": 2.147, "bader_charge_e": -1.36}}, "rms_shift_from_the_pure_phase_A": 0.14, "share_of_Hf_and_Zr_with_eight_bonds_of_those_that_vacancies_allow": 1}, "r²SCAN": {"a_b_c_A": [5.197, 5.084, 5.088]}, "PBEsol": {"a_b_c_A": [5.158, 5.064, 5.069]}, "LDA": {"a_b_c_A": [5.094, 5.022, 5.027]}, "gap_eV": {"r²SCAN+rVV10": 1.56, "r²SCAN": 1.58, "PBEsol": 1.23, "LDA": 1.15, "HSE06": 2.21}, "last_filled_and_first_empty_levels'_shifts_from_the_polar_phase_eV": {"HSE06": [0.29, 0.18]}, "lowest_sites_found": [{"what": "anion vacancy", "bonded_sites": ["Zr", "Zr", "Zr", "Zr"], "nearest_dopant_A": 4.1, "nearest_vacancy_A": 3.3}, {"what": "anion vacancy", "bonded_sites": ["Ca", "Hf", "Hf", "Zr"], "nearest_dopant_A": 2.1, "nearest_vacancy_A": 3.3}]}, "non-polar orthorhombic (Pbcn)": {"not_found": "The Pbcn phase wasn't found with fewer vacancies, so there was no cell to put these in."}}, "r²SCAN+rVV10_structure_of_the_polar_phase": {"cell_A": [[10.47, 0.0, 0.0], [0.0, 10.097, 0.0], [0.0, 0.0, 10.164]], "fractional_positions": {"Ca": "0.0080 0.0037 0.0067", "Hf": "0.0175 0.0115 0.4933; 0.9849 0.2386 0.7495; 0.0166 0.5059 0.5012; 0.9845 0.7410 0.2536; 0.2671 0.2425 0.4984; 0.2689 0.7435 0.4991; 0.4832 0.2425 0.2496; 0.4837 0.2399 0.7482; 0.5119 0.5042 0.0019; 0.5175 0.5089 0.5018; 0.4825 0.7401 0.2511; 0.7368 0.0111 0.7467; 0.7660 0.2419 0.9990; 0.7675 0.2415 0.4994; 0.7483 0.7388 0.0131", "Zr": "0.9853 0.2432 0.2467; 0.0116 0.5132 0.9981; 0.0041 0.7406 0.7452; 0.2341 0.0097 0.2502; 0.2293 0.0092 0.7440; 0.2615 0.2387 0.9974; 0.2335 0.5082 0.2481; 0.2346 0.5028 0.7527; 0.2651 0.7428 0.9988; 0.5162 0.0105 0.9987; 0.5173 0.0100 0.4975; 0.4844 0.7424 0.7484; 0.7373 0.0134 0.2456; 0.7353 0.5065 0.2555; 0.7370 0.5072 0.7535; 0.7682 0.7458 0.5071", "O": "0.1358 0.1473 0.1277; 0.1187 0.1483 0.3749; 0.1332 0.1451 0.6204; 0.1226 0.1470 0.8687; 0.0659 0.4143 0.1814; 0.1841 0.4114 0.4309; 0.0682 0.4054 0.6750; 0.1821 0.4145 0.9340; 0.1295 0.6484 0.1192; 0.1171 0.6462 0.3778; 0.1396 0.6449 0.6307; 0.0760 0.9039 0.1965; 0.1881 0.9134 0.4345; 0.0666 0.9126 0.6654; 0.1450 0.8626 0.8945; 0.3857 0.1068 0.1237; 0.3690 0.1092 0.3747; 0.3840 0.1050 0.6238; 0.3651 0.1016 0.8743; 0.3176 0.3410 0.1804; 0.4343 0.3424 0.4302; 0.3177 0.3356 0.6789; 0.4321 0.3406 0.9256; 0.3826 0.6046 0.1253; 0.3669 0.6075 0.3750; 0.3869 0.6061 0.6241; 0.3604 0.6087 0.8753; 0.3228 0.8434 0.1734; 0.4337 0.8424 0.4249; 0.3203 0.8418 0.6744; 0.4295 0.8455 0.9248; 0.6308 0.1468 0.1237; 0.6188 0.1464 0.3729; 0.6337 0.1466 0.6239; 0.6149 0.1448 0.8743; 0.5656 0.4092 0.1792; 0.6826 0.4094 0.4328; 0.5689 0.4105 0.6833; 0.6849 0.4158 0.9336; 0.6278 0.6415 0.1318; 0.6149 0.6463 0.3800; 0.6383 0.6422 0.6305; 0.6111 0.6437 0.8812; 0.5763 0.9021 0.1723; 0.6861 0.9105 0.4270; 0.5718 0.9082 0.6760; 0.6952 0.9097 0.9262; 0.8747 0.1180 0.1279; 0.8684 0.1076 0.3747; 0.8847 0.1068 0.6215; 0.8605 0.1144 0.8686; 0.8169 0.3466 0.1753; 0.9313 0.3438 0.4274; 0.8167 0.3419 0.6761; 0.9277 0.3506 0.9189; 0.8765 0.6087 0.1310; 0.8663 0.6082 0.3821; 0.8908 0.6043 0.6328; 0.8774 0.6502 0.8876; 0.8323 0.8523 0.1586; 0.9323 0.8429 0.4266; 0.8259 0.8435 0.6867"}}, "run_times": ["one phase's search with PET-MAD, and its r²SCAN+rVV10 relaxations in our DFT code, 5 runs (95 atoms): 426 to 1,090 s each on 4 vCPUs (AMD EPYC).", "one phase's search with PET-MAD, and its r²SCAN+rVV10 relaxations in our DFT code, 5 runs (95 atoms): 590 to 1,316 s each on 8 vCPUs (AMD EPYC).", "r²SCAN+rVV10 single points in our DFT code with a vacancy on each distinct site, and relaxations with steps from PET-MAD, 4 runs (94 atoms): 1,600 to 12,253 s each on 8 vCPUs (AMD EPYC, Intel Xeon).", "tighter r²SCAN+rVV10 relaxations of the phases in our DFT code, 4 runs (94 atoms): 53 to 181 s each on 8 vCPUs (AMD EPYC, Intel Xeon).", "r²SCAN+rVV10 single points in our DFT code, with a search for lower electronic states and Bader charges (94 atoms): 4,618 s on 8 vCPUs (Intel Xeon).", "the phases, bands and saddle relaxed again in r²SCAN, in our DFT code, with steps from PET-MAD (94 atoms): 6,519 s on 8 vCPUs (Intel Xeon).", "tighter r²SCAN relaxations of the phases in our DFT code (94 atoms): 1,376 s on 8 vCPUs (Intel Xeon).", "r²SCAN single points in our DFT code, with a search for lower electronic states (94 atoms): 2,887 s on 8 vCPUs (Intel Xeon).", "the phases, bands and saddle relaxed again in PBEsol, in our DFT code, with steps from PET-MAD (94 atoms): 3,119 s on 8 vCPUs (Intel Xeon).", "tighter PBEsol relaxations of the phases in our DFT code (94 atoms): 200 s on 8 vCPUs (AMD EPYC).", "PBEsol single points in our DFT code, with a search for lower electronic states (94 atoms): 160 s on 8 vCPUs (AMD EPYC).", "the phases, bands and saddle relaxed again in LDA, in our DFT code, with steps from PET-MAD (94 atoms): 3,631 s on 8 vCPUs (Intel Xeon).", "tighter LDA relaxations of the phases in our DFT code (94 atoms): 282 s on 8 vCPUs (Intel Xeon).", "LDA single points in our DFT code, with a search for lower electronic states (94 atoms): 529 s on 8 vCPUs (Intel Xeon).", "HSE06 single points in our DFT code, with a search for lower electronic states (94 atoms): 4,983 s on 16 vCPUs (Intel Xeon)."]}